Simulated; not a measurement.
{"material": "amorphous Hf₄₆Ti₃₀La₂₄ oxide", "family": "amorphous high-κ oxides", "design": {"base": "Hf", "second": "Ti", "second_percent": 30, "third": "La", "third_percent": 24, "fourth": null, "fourth_percent": 0, "nitrogen": 0}, "nominal_atomic_percent": {"Hf": 15.97, "La": 8.33, "O": 65.28, "Ti": 10.42}, "method": "One cell of this glass, which learned potentials quenched from the melt and DFT then relaxed. One cell's values scatter about the glass's. Springs kept the hot anions from pairing. So fast a quench leaves more disorder than a real glass has, and the composition may really crystallise or unmix. VASP then calculated the cells in r²SCAN+rVV10 at one k-point, without spin. A cell counts as relaxed if no force is over 0.15 eV/Å. A learned potential proposes how the ions follow a strain or a field, and directions in which it slides are pinned. That can leave one cell's modulus a fifth too high. The moduli are Voigt's averages, an upper bound. Neighbours are counted within 1.32 times the cation's usual distance to its three nearest anions, and their means are over the cations. The mean bond length averages each kind of bond's median. The formation energy is from the elements' crystals and molecules, whose runs had their own cutoff and k-meshes, with no correction. The electrons' responses are plain r²SCAN's. The spectrum is of independent electrons on a finer mesh, with the empty bands raised by HSE06's shift. Tauc's line is fitted where α is 30,000 to 200,000 per cm, and no gap is given where it ends well below the cells' lowest transitions. The index is at 633 nm, from ε∞ in a finite field, with that spectrum's dispersion.", "check_against_measurements": {"summary": "Against measurements on dense films and bulk glasses of oxides and oxynitrides, this method's mean error, and its root-mean-square error in a change, were: density 1% low and 5% (45 cases); Young's modulus 18% low and 21% (29 cases); index 1% high and 3% (34 cases); dielectric constant κ 3% low and 37% (76 cases); Tauc gap 13% low and 23% (31 cases, and 1 with no value). Over amorphous materials of all sorts, they were 1% high and 2% for 50 bond lengths, and 1% high and 13% for 53 coordination numbers. No formation energy or thermal conductivity was compared.", "properties": {"density": {"bar": "met", "least_change_taken_as_resolved": "12%"}, "Young's modulus": {"bar": "missed, with an error in a change of 21% (23% among films), against a bar of 11% and 64% for predicting no change", "least_change_taken_as_resolved": "26%"}, "refractive index": {"bar": "missed, with an error in a change of 4.1% among films, against a bar of 3.5% and 19% for predicting no change", "least_change_taken_as_resolved": "7%"}, "dielectric constant κ": {"bar": "missed, with an error in a change of 37% (45% among films), against a bar of 15% and 90% for predicting no change", "least_change_taken_as_resolved": "57%"}, "Tauc gap": {"bar": "missed, with an error in a change of 23%, against a bar of 9% and 39% for predicting no change", "least_change_taken_as_resolved": "26%"}, "mean bond length": {"bar": "missed, with an error in a change of 2.7% among films, against a bar of 2% and 22% for predicting no change", "least_change_taken_as_resolved": "4%"}, "mean coordination number": {"bar": "missed, with an error in a change of 13% (15% among films), against a bar of 10% and 69% for predicting no change", "least_change_taken_as_resolved": "17%"}}}, "atoms_in_the_cell": {"Hf": 15, "La": 8, "O": 64, "Ti": 11}, "density_g_per_cm3": 6.745, "youngs_modulus_gpa": 100.487, "mean_coordination": 6.206, "mean_bond_length_angstrom": 2.159, "formation_energy_ev_per_atom": -3.637, "bulk_modulus_gpa": 90.305, "shear_modulus_gpa": 38.221, "failures": [], "structure_from_the_learned_potential": {"cubic_cell_side_angstrom": 10.997, "positions_angstrom": {"Hf": [[1.812, 1.849, 2.452], [2.662, 0.341, 7.533], [0.421, 10.586, 10.778], [8.439, 0.439, 0.629], [4.988, 2.413, 2.876], [5.881, 1.506, 7.635], [3.16, 1.606, 10.461], [0.804, 3.837, 0.071], [4.094, 7.913, 7.695], [7.45, 0.725, 4.515], [10.371, 10.782, 3.002], [6.952, 8.056, 5.555], [8.821, 3.272, 2.455], [0.091, 2.733, 5.457], [3.325, 3.353, 5.539]], "La": [[9.549, 6.342, 0.235], [0.968, 5.712, 3.147], [4.289, 4.402, 8.676], [1.277, 5.905, 7.079], [6.838, 4.245, 5.289], [3.267, 9.466, 1.957], [9.211, 2.627, 8.531], [5.394, 6.062, 2.332]], "O": [[10.264, 6.849, 8.066], [9.399, 9.648, 7.08], [8.057, 8.463, 3.85], [1.786, 0.358, 9.374], [4.206, 10.731, 10.844], [4.45, 0.431, 6.354], [5.46, 6.312, 7.649], [8.694, 6.118, 5.207], [1.746, 8.885, 0.084], [9.739, 0.751, 10.135], [2.073, 2.086, 6.527], [5.433, 0.529, 3.723], [0.562, 1.391, 3.982], [5.467, 8.817, 2.723], [10.554, 9.137, 9.597], [6.469, 5.274, 10.168], [3.131, 9.865, 4.378], [10.448, 1.385, 6.867], [10.312, 4.294, 6.819], [7.042, 2.502, 3.511], [3.989, 1.626, 8.569], [6.841, 2.685, 9.023], [1.012, 5.997, 0.265], [3.919, 9.754, 8.386], [3.641, 1.561, 1.521], [7.963, 10.759, 2.638], [1.734, 3.79, 1.966], [5.088, 3.191, 6.66], [6.472, 10.904, 8.752], [2.507, 7.854, 6.504], [2.902, 6.731, 9.027], [3.222, 4.947, 6.758], [6.745, 10.103, 5.42], [6.912, 10.001, 0.375], [10.251, 4.177, 9.838], [1.19, 1.797, 0.364], [10.025, 6.87, 2.506], [0.144, 9.561, 4.457], [4.773, 4.096, 4.077], [5.582, 8.064, 9.457], [5.646, 3.877, 1.566], [1.461, 4.159, 4.942], [7.724, 2.404, 0.661], [7.783, 5.039, 2.802], [10.154, 4.346, 1.463], [2.233, 7.703, 3.33], [7.811, 7.51, 7.318], [1.21, 10.83, 1.916], [3.676, 7.113, 0.907], [9.883, 9.979, 1.133], [7.358, 1.82, 6.257], [3.225, 2.113, 3.9], [8.239, 7.588, 9.757], [4.785, 2.88, 10.525], [0.562, 6.948, 5.158], [9.369, 0.304, 4.743], [9.728, 1.489, 1.997], [6.293, 6.52, 4.434], [9.582, 3.363, 4.287], [7.846, 4.898, 7.718], [7.496, 7.321, 1.647], [1.257, 10.21, 6.649], [5.023, 8.514, 5.962], [2.352, 3.594, 9.827]], "Ti": [[6.393, 3.466, 10.835], [7.099, 9.085, 2.129], [1.63, 8.451, 4.911], [4.762, 10.268, 5.005], [6.757, 6.704, 8.918], [9.141, 5.783, 6.953], [9.393, 8.427, 8.478], [10.543, 10.621, 6.131], [2.33, 7.199, 10.745], [5.47, 9.932, 9.84], [8.472, 6.691, 3.357]]}}, "structure_relaxed_by_dft": {"cubic_cell_side_angstrom": 10.954, "positions_angstrom": {"Hf": [[1.809, 1.854, 2.429], [2.639, 0.327, 7.482], [0.404, 10.592, 10.706], [8.384, 0.453, 0.62], [4.962, 2.425, 2.855], [5.843, 1.447, 7.583], [3.141, 1.621, 10.413], [0.792, 3.843, 0.07], [4.107, 7.842, 7.655], [7.443, 0.774, 4.516], [10.328, 10.735, 2.971], [7.05, 8.103, 5.577], [8.799, 3.246, 2.501], [0.103, 2.693, 5.473], [3.303, 3.374, 5.483]], "La": [[9.315, 6.132, 0.282], [0.936, 5.697, 3.096], [4.26, 4.347, 8.617], [1.3, 5.892, 7.037], [6.798, 4.249, 5.313], [3.223, 9.425, 1.93], [9.124, 2.603, 8.461], [5.347, 6.059, 2.37]], "O": [[10.245, 6.761, 8.089], [9.302, 9.415, 6.869], [8.088, 8.49, 3.835], [1.782, 0.378, 9.315], [4.148, 10.695, 10.792], [4.434, 0.369, 6.332], [5.469, 6.238, 7.683], [8.738, 6.08, 5.181], [1.698, 8.862, 0.042], [9.666, 0.797, 10.08], [2.069, 2.077, 6.491], [5.434, 0.571, 3.739], [0.557, 1.405, 3.955], [5.412, 8.867, 2.832], [10.544, 9.24, 9.398], [6.62, 5.262, 10.192], [3.126, 9.835, 4.353], [10.411, 1.306, 6.859], [10.349, 4.229, 6.854], [6.999, 2.549, 3.519], [3.99, 1.605, 8.532], [6.744, 2.641, 9.016], [0.947, 5.982, 0.235], [3.903, 9.689, 8.361], [3.641, 1.53, 1.51], [7.93, 10.766, 2.636], [1.823, 3.802, 1.917], [5.047, 3.135, 6.609], [6.46, 10.821, 8.705], [2.56, 7.813, 6.433], [2.874, 6.695, 8.973], [3.271, 4.988, 6.675], [6.765, 10.117, 5.438], [6.831, 9.998, 0.417], [10.081, 4.126, 9.919], [1.175, 1.801, 0.356], [9.951, 6.856, 2.459], [0.159, 9.529, 4.416], [4.728, 4.134, 4.047], [5.559, 8.02, 9.455], [5.584, 3.898, 1.558], [1.436, 4.151, 4.914], [7.654, 2.408, 0.723], [7.796, 5.056, 2.65], [10.226, 4.279, 1.587], [2.236, 7.656, 3.304], [7.785, 7.389, 7.342], [1.205, 10.798, 1.894], [3.627, 7.101, 0.888], [9.829, 9.965, 1.088], [7.365, 1.85, 6.273], [3.215, 2.104, 3.88], [8.25, 7.608, 9.758], [4.71, 2.935, 10.499], [0.546, 6.945, 5.141], [9.353, 0.312, 4.721], [9.696, 1.49, 1.978], [6.377, 6.556, 4.432], [9.471, 3.305, 4.367], [7.848, 4.753, 7.605], [7.38, 7.35, 1.673], [1.26, 10.109, 6.604], [5.097, 8.476, 5.975], [2.292, 3.576, 9.723]], "Ti": [[6.367, 3.456, 10.807], [7.028, 9.11, 2.153], [1.641, 8.417, 4.887], [4.773, 10.19, 4.949], [6.752, 6.704, 8.937], [9.153, 5.702, 6.925], [9.385, 8.363, 8.431], [10.489, 10.512, 6.087], [2.269, 7.173, 10.681], [5.389, 9.889, 9.773], [8.425, 6.695, 3.356]]}}, "run_times": ["melt and quench on the learned potential PET-MAD-S 1.6 (with VASP's single points, to correct its pressure), 6 runs (98 to 103 atoms): 8,636 to 11,924 s each on 4 vCPUs (AMD EPYC).", "r²SCAN+rVV10 relaxation in VASP, 6 runs (98 to 103 atoms): 312 to 4,009 s each on 16 vCPUs (AMD EPYC, Intel Xeon).", "r²SCAN response to a field in VASP, 4 runs (98 to 101 atoms): 1,166 to 2,893 s each on 16 vCPUs (AMD EPYC, Intel Xeon).", "r²SCAN+rVV10 force constants in VASP, 4 runs (98 to 101 atoms): 1,173 to 1,312 s each on 16 vCPUs (AMD EPYC, Intel Xeon).", "r²SCAN+rVV10 elastic constants in VASP, 6 runs (98 to 103 atoms): 1,326 to 4,467 s each on 16 vCPUs (AMD EPYC, Intel Xeon).", "HSE06 levels in VASP, 4 runs (98 to 101 atoms): 248 to 572 s each on 16 vCPUs (AMD EPYC, Intel Xeon).", "r²SCAN optical spectrum in VASP, 4 runs (98 to 101 atoms): 967 to 1,443 s each on 16 vCPUs (AMD EPYC, Intel Xeon)."]}